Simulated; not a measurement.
{"material": "Fm-3m LuS(100) on Fm-3m ZrB₁₂(100)", "family": "joints between two conductors", "design": {"substrate": "ZrB12", "film": "LuS", "fit": 1}, "method": "One abrupt interface between two stoichiometric slabs in vacuum, at 0 K, with the film strained to the substrate. Each crystal was relaxed beforehand in r²SCAN+rVV10 in VASP. The learned potential PET-MAD ranked its faces and endings, and with D3 chose the arrangement, and but for a ferromagnet set the film's thinning and inner displacements and each slab's far face, which DFT holds as they are. r²SCAN+rVV10 in our DFT code (PAW, 480 eV, dipole correction) relaxed up to 6 Å on each side of the interface, and the same atoms of each slab alone, for up to three pairs of endings. The values are those of the pair with the highest work of separation less what its two cuts cost in the potential.", "check_against_measurements": {"summary": "The works were compared with published values for 30 pairs. The 6 pairs of solid elements, whose values rest on estimated surface energies, were 0.27 J/m² off (root mean square), but the 24 of a metal on a carbide, nitride or boride, mostly measured as liquid drops and then raised by 28% (the median by which the solid metals' calculated surface energies exceed their liquids' measured surface tensions), were 1.3 J/m² too high on average, and their differences hardly beat predicting none (1.15 against 1.26 J/m²). The work functions of 41 faces, nearly all of elements, were 0.31 eV off, and 0.11 eV too low on average. Works between other compounds, and the distance, are unchecked. About a fifth of the library was added after this comparison: most of its magnets, ordered alloys and semimetals, every crystal of over 24 atoms, and those with Pr, Nd or a noble gas.", "properties": {"work of separation": {"bar": "missed, with an error in a change of 1.18 J/m², against a bar of 0.45 and 1.44 for predicting no change", "least_change_taken_as_resolved": "1.45 J/m²"}, "contact potential": {"bar": "missed, with an error in a change of 0.41 eV, against a bar of 0.30 and 0.82 for predicting no change", "least_change_taken_as_resolved": "0.45 eV"}}}, "known_limit": "Where our DFT code holds a lanthanide's 4f shell in the core, it uses pslibrary's PAW files with an added f projector. That projector was set by agreement with VASP, so a repeat in VASP isn't wholly independent. Where a line on other endings gives only their values, their warnings weren't printed. Such an ending may have a field, charge in its bands, next to no gap or rearranged atoms, as about half of those in a test of junctions did.", "warnings": ["The 4f electrons of Lu are held in the core, as for a trivalent atom.", "Nothing tests whether the two crystals would react, or whether this interface could be grown. Other faces, endings or oxygen contents can give very different values."], "caution": "Some of these results are doubtful; see the notes after them.", "substrate": {"formula": "ZrB12", "space_group": "Fm-3m", "lattice_lengths_A": [7.388, 7.388, 7.388], "face": "(100)", "cells_in_the_ending": 1, "outer_planes_before_relaxing": "B₄, B₄ at 1.2 Å, ZrB₄ at 2.4 Å", "bare_work_function_eV": 4.87}, "film": {"formula": "LuS", "space_group": "Fm-3m", "lattice_lengths_A": [5.339, 5.339, 5.339], "face": "(100)", "cells_in_the_ending": 1, "outer_planes_before_relaxing": "LuS, LuS at 2.7 Å", "bare_work_function_eV": 2.48}, "fit": "2 cells of LuS(100) on 1 of ZrB₁₂(100), with [010] along [011], in 27.3 Å² and 59 atoms; the film is strained by −2.2% and −2.2% in the plane and +0.4% along its normal", "values": {"work_of_separation_J_per_m2": 2.84, "shortest_distance_across_A": 2.5, "contact_potential_eV": -2.39}, "standard_errors": {}, "definitions": {"work_of_separation_J_per_m2": "The energy to part the interface into two relaxed slabs, with the film still strained.", "shortest_distance_across_A": "The shortest distance between an atom of the substrate and one of the film.", "contact_potential_eV": "The film's work function less the substrate's, on the bare faces that join."}, "search": ["the learned potential PET-MAD, with D3's dispersion, relaxed 32 placings of 2 pairs of endings, and has a work of separation of 2.87 J/m² for this one", "ZrB₁₂ ends, before relaxing and in one cell of its face, in B₄, B₄ at 1.2 Å, ZrB₄ at 2.4 Å", "LuS ends, before relaxing and in one cell of its face, in LuS, LuS at 2.7 Å"], "other_endings": ["in the same DFT with ZrB₁₂ ending in ZrB₄, B₄ at 1.3 Å, B₄ at 2.4 Å, which ranks 1.19 J/m² behind: contact potential −1.76 eV and work of separation 1.65 J/m²"], "bonding": "shortest distance across 2.50 Å (Lu–B, the film's atom first); contacts within 1.17 times their covalent radii and 0.7 Å of both atoms' shortest: Lu–B 44.0 per nm² at 2.50–3.12 Å", "structure": {"cell_A": [[5.224, 0.0, 0.0], [0.0, 5.224, 0.0], [0.0, 0.0, 38.4]], "symbols": "Zr B B B B B B B B B B B B Zr B B B B B B B B B B B B Zr B B B B B B B B B B B B Lu S Lu S Lu S Lu S Lu S Lu S Lu S Lu S Lu S Lu S", "substrate_atoms": 39, "positions_from_the_learned_potential_A": [[2.65, 2.56, 7.86], [3.68, 0.27, 7.44], [2.03, 0.07, 7.66], [5.17, 3.16, 7.71], [4.97, 1.53, 7.43], [0.92, 0.89, 8.68], [4.32, 4.31, 8.67], [0.99, 4.24, 8.59], [4.39, 0.84, 8.91], [1.73, 1.7, 9.97], [3.52, 3.49, 9.96], [1.74, 3.48, 9.94], [3.52, 1.71, 10.06], [0.01, 0.0, 11.22], [0.86, 2.62, 11.23], [4.4, 2.65, 11.25], [2.58, 0.82, 11.25], [2.6, 4.37, 11.22], [3.5, 3.5, 12.49], [1.73, 1.73, 12.49], [3.5, 1.73, 12.49], [1.73, 3.5, 12.49], [4.35, 4.35, 13.68], [0.87, 0.88, 13.68], [4.33, 0.89, 13.68], [0.9, 4.32, 13.7], [2.61, 2.62, 14.87], [3.46, 0.02, 14.94], [1.77, 5.21, 14.94], [0.01, 3.45, 14.95], [5.19, 1.77, 14.95], [0.99, 1.0, 16.15], [4.23, 4.23, 16.15], [0.72, 4.5, 16.3], [4.5, 0.72, 16.31], [1.95, 1.96, 17.2], [3.27, 3.27, 17.2], [1.64, 3.58, 17.33], [3.58, 1.64, 17.34], [5.22, 0.01, 30.61], [0.0, 2.62, 30.97], [5.22, 2.62, 28.11], [5.22, 0.01, 28.04], [5.22, 0.01, 25.4], [5.22, 2.62, 25.4], [5.22, 2.62, 22.68], [5.22, 0.01, 22.71], [5.22, 5.22, 18.65], [5.22, 2.61, 20.06], [2.61, 2.62, 30.61], [2.61, 0.01, 30.97], [2.61, 0.01, 28.11], [2.61, 2.62, 28.04], [2.61, 2.62, 25.4], [2.61, 0.01, 25.4], [2.61, 0.01, 22.68], [2.61, 2.62, 22.66], [2.61, 2.61, 19.52], [2.61, 0.0, 20.06]], "relaxed_positions_A": [[2.65, 2.56, 7.86], [3.68, 0.27, 7.44], [2.03, 0.07, 7.66], [5.17, 3.16, 7.71], [4.97, 1.53, 7.43], [0.92, 0.89, 8.68], [4.32, 4.31, 8.67], [0.99, 4.24, 8.59], [4.39, 0.84, 8.91], [1.73, 1.7, 9.97], [3.52, 3.49, 9.96], [1.74, 3.48, 9.94], [3.52, 1.71, 10.06], [0.01, 0.0, 11.22], [0.86, 2.62, 11.23], [4.4, 2.65, 11.25], [2.58, 0.82, 11.25], [2.6, 4.37, 11.22], [3.5, 3.5, 12.49], [1.73, 1.73, 12.49], [3.5, 1.73, 12.49], [1.73, 3.5, 12.49], [4.36, 4.36, 13.68], [0.87, 0.87, 13.68], [4.32, 0.91, 13.7], [0.92, 4.31, 13.72], [2.61, 2.62, 14.93], [3.46, 0.03, 14.96], [1.77, 5.21, 14.96], [0.02, 3.46, 14.96], [5.19, 1.76, 14.96], [1.0, 1.01, 16.16], [4.22, 4.22, 16.16], [0.72, 4.5, 16.33], [4.51, 0.72, 16.34], [1.95, 1.96, 17.25], [3.27, 3.27, 17.25], [1.64, 3.59, 17.4], [3.58, 1.64, 17.41], [5.23, 0.01, 30.75], [0.0, 2.62, 31.11], [5.23, 2.62, 28.26], [5.23, 0.01, 28.18], [5.23, 0.01, 25.54], [5.23, 2.62, 25.54], [5.22, 2.62, 22.78], [5.22, 0.01, 22.84], [5.22, 5.22, 18.69], [5.22, 2.61, 20.18], [2.61, 2.62, 30.75], [2.62, 0.01, 31.11], [2.61, 0.01, 28.26], [2.61, 2.62, 28.18], [2.61, 2.62, 25.54], [2.61, 0.01, 25.54], [2.61, 0.0, 22.78], [2.61, 2.62, 22.81], [2.61, 2.61, 19.57], [2.61, 0.0, 20.18]], "largest_force_eV_per_A": 0.065}, "notes_on_the_results": {"warnings": ["The interface has rearranged, moving an atom of Lu in LuS by 1.5 Å. The work includes that, and another search could end elsewhere."]}, "run_times": ["structure search with the learned potential PET-MAD and D3 (59 atoms): 127 s on 16 vCPUs (Intel Xeon).", "r²SCAN+rVV10 relaxation of a slab in our DFT code, 3 runs (20 to 59 atoms): 35 to 414 s each on 16 vCPUs (AMD EPYC, Intel Xeon).", "r²SCAN+rVV10 single point of a slab in our DFT code, 3 runs (20 to 59 atoms): 17 to 158 s each on 16 vCPUs (AMD EPYC).", "r²SCAN+rVV10 relaxation of a slab in our DFT code, 2 runs (39 atoms): 28 to 50 s each on 16 vCPUs (AMD EPYC).", "r²SCAN+rVV10 single point of a slab in our DFT code, 2 runs (39 atoms): 12 to 14 s each on 16 vCPUs (AMD EPYC)."]}